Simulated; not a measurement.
{"formula": "Na2MgCuH5", "space_group": "Cmc2_1", "property": "relaxed structure and formation energy", "method": {"name": "r²SCAN", "program": "dft", "known_error": "On compounds other than oxides and halides in our tests, it missed measured formation enthalpies by 0.06 eV per atom and volumes by 1.6% on average. Its competing phases and elements may have used any of our builds. Put on one zero, their energies agreed within 0.13 meV per atom in nine of ten, but about one magnetic run in fifty ended in another state."}, "notes": ["A learned potential took the relaxation's first steps, and DFT finished it. No distortion of lower symmetry was looked for, except any that an order of spins or orbitals brings, so the crystal may be unstable against one.", "The hull is built from a list of measured and predicted phases of these elements, in the same method. Most of those were relaxed by a learned potential and then loosely by DFT, which in a few left the potential's cell as it was.", "In our tests the cohesive energies of 22 transition metals missed by 0.4 eV per atom on average, and a compound carries its elements' errors in proportion.", "The formation energy leaves out zero-point energy, which matters with so much hydrogen.", "A label such as Na1 counts that element's sites, in the structure's order.", "The formation energy is relative to bcc Na, hcp Mg, fcc Cu and H₂ molecules.", "Our list of phases has no other structure of this formula, so none was compared.", "The gap in r²SCAN is typically 20 to 30% too narrow, by our tests."], "structure": {"cell": {"a": 3.021, "b": 13.45, "c": 10.112}, "sites": [["Na", "4a", 0, 0.0957, 0], ["Na", "4a", 0, 0.1274, 0.3204], ["Mg", "4a", 0, 0.1956, 0.6239], ["Cu", "4a", 0, 0.4387, 0.2502], ["H", "4a", 0, 0.0413, 0.664], ["H", "4a", 0, 0.2999, 0.9939], ["H", "4a", 0, 0.3176, 0.2615], ["H", "4a", 0, 0.3339, 0.649], ["H", "4a", 0, 0.4984, 0.8832]], "relaxed_in": "r²SCAN", "before_relaxation": {"source": "a calculated one from the Alexandria database", "space_group": "Cmc2_1", "cell": {"a": 3.041, "b": 13.527, "c": 10.174}, "sites": [["Na", "4a", 0, 0.0955, 0], ["Na", "4a", 0, 0.128, 0.3204], ["Mg", "4a", 0, 0.196, 0.6237], ["Cu", "4a", 0, 0.4389, 0.2499], ["H", "4a", 0, 0.0417, 0.6632], ["H", "4a", 0, 0.2998, 0.9939], ["H", "4a", 0, 0.3169, 0.2616], ["H", "4a", 0, 0.3341, 0.6486], ["H", "4a", 0, 0.4978, 0.8834]]}}, "values": {"formation_energy_eV_per_atom": -0.207, "energy_above_hull_meV_per_atom": 34, "cohesive_energy_eV_per_atom": 2.37, "band_gap_eV": 2.75, "gap_is_direct": false, "least_direct_gap_eV": 3.07, "density_g_per_cm3": 2.25, "volume_Å3_per_atom": 11.41, "magnetic_order": "none", "dimensions_of_bonding": 3, "is_polar": true, "nearest_neighbours_Å": {"Cu–H": 1.59, "Mg–H": 1.88, "Na–H": 2.32}, "neighbours": {"Na1": "6 H at 2.32 to 2.75 Å", "Na2": "8 H at 2.36 to 2.77 Å", "Mg": "6 H at 1.88 to 2.11 Å [MgH₆ octahedron, uneven bonds, angles 78 to 99°]", "Cu": "4 H (1 at 1.59, 1 at 1.63 and 2 at 1.76 Å) [CuH₄ tetrahedron, uneven bonds, angles 101 to 118°]", "H1": "2 Cu at 1.76 Å (118° apart), 1 Mg at 2.11 Å and 2 Na at 2.48 and 2.77 Å", "H2": "2 Mg at 2.00 Å (98° apart) and 3 Na (2 at 2.51 and 1 at 2.75 Å)", "H3": "1 Cu at 1.63 Å, 2 Mg at 2.06 Å and 1 Na at 2.63 Å", "H4": "1 Mg at 1.88 Å and 4 Na (2 at 2.33 and 2 at 2.36 Å)", "H5": "1 Cu at 1.59 Å and 4 Na (2 at 2.32 and 2 at 2.36 Å)"}, "shortest_distances_of_other_pairs_Å": {"Mg–Cu": 2.68, "Na–Cu": 2.98, "Na–Na": 3.02, "Mg–Mg": 3.02, "Cu–Cu": 3.02, "Na–Mg": 3.2}, "lowest_mixture_of_other_formulas": [{"formula": "NaMgH3", "space_group": "Pnma", "share_of_atoms": 0.556, "formation_energy_eV_per_atom": -0.299, "structure_is_from": "the Materials Project"}, {"formula": "Na2CuH3", "space_group": "Cmce", "share_of_atoms": 0.333, "formation_energy_eV_per_atom": -0.225, "structure_is_by_analogy": true}, {"formula": "Cu", "share_of_atoms": 0.056}, {"formula": "H2", "share_of_atoms": 0.056}], "energy_above_that_mixture_meV_per_atom": 34}, "notes_on_the_results": {"notes": ["Through its 6 H, Na1 shares a face with 1 Na, edges with 3 Na and 2 Mg, and corners with 6 Na (Na–H–Na 114 to 164°), 1 Mg and 4 Cu. Through its 8 H, Na2 shares faces with 3 Na, edges with 1 Na, 3 Mg and 2 Cu, and corners with 6 Na, 3 Mg and 1 Cu. Through its 6 H, Mg shares edges with 5 Na, 2 Mg and 2 Cu, and corners with 4 Na. Through its 4 H, Cu shares edges with 2 Na and 2 Mg, and corners with 5 Na and 2 Cu (Cu–H–Cu 118°).", "No moments survive from a start with parallel spins.", "The band gap is indirect, from a point near k = (0.28, 1, 0) to a point near k = (0.43, 0, 0). The least direct gap lies at a point near k = (0.38, 0.08, 0.06). Here k is in the reciprocal axes of the conventional cell."]}, "run_times": {"relaxation_and_ground_state": ["The learned potential PET-MAD, first guess at the structure, which DFT may not use (18 atoms): 9 s on 4 vCPUs (Intel Xeon).", "r²SCAN single point, 2 runs (18 atoms): 21 s (180 k-points) and 26 s (81 k-points, spin-polarised) on 4 vCPUs (Intel Xeon).", "r²SCAN relaxation (18 atoms, 81 k-points, 5 steps): 14 s on 16 vCPUs (AMD EPYC).", "r²SCAN single point with band energies (18 atoms, 81 k-points, bands at 71 k-points): 4 s on 16 vCPUs (AMD EPYC).", "r²SCAN single point with band energies, 2 runs (18 atoms, 81 k-points): 13 s (bands at 15 k-points) and 16 s (bands at 29 k-points) on 4 vCPUs (Intel Xeon).", "Together these used 10 vCPU-minutes."]}}